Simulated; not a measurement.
{"material": "amorphous SiO₂/largely crystalline HfO₂ with an oxide layer of 75% Mo and 25% Te", "family": "dipole layers between amorphous silica and largely crystalline hafnia", "design": {"dopant": "Te", "codopant": "Mo", "share": 75}, "added_cations_1e14_per_cm2": {"Mo": 5.44, "Te": 1.81}, "method": "Learned potentials made this structure. NEP89 quenched the two films, and PET-MAD relaxed them, and then, with every mass set to 25 u, melted the middle of the stack at 5000 K, held it at 3200 K for 4.5 ps, cooled it to 1400 K in 9 ps and then to 100 K, and relaxed it. r²SCAN at 500 eV (PAW, Γ point, dipole correction) then relaxed it for up to 12 steps, towards 0.12 eV/Å. Atoms tagged 0 stayed where the potentials put them, and those tagged 2 moved as one body. The undoped stacks' and crystalline oxides' values were calculated beforehand in the DFT code, with the same PAW files. A threshold shift is the vacuum step of a blank, which is the same stack with a layer of HfO₂, less this stack's.", "check_against_measurements": "This method missed its check: for six elements, differences between mean shifts were 0.32 V off, where 0.25 was allowed and predicting no change gives 0.44. That supports a large change's direction, and not its size. The other quantities are unchecked. No measured shift was compared for Mo. No measured shift was compared for Te.", "limits": "There is no silicon channel, gate metal or fixed charge, and the layer was put at the interface by hand. The potentials have no explicit long-range electrostatics. PET-MAD's energies favour large dipoles more than r²SCAN's do, so it probably exaggerates differences between layers. The slab's free faces can set its gap. The melt's height is fixed by an assumed volume for each oxide, which the added thickness mostly repeats.", "note": "This is one small glass. Its step scatters from glass to glass by 0.6 to 1.2 V, depending on the layer, so only the mean of many is a prediction. A state's shares are as the DFT code divides it among the atoms, and another division would give other shares.", "zero_of_the_shifts": "The blank only adds HfO₂ to HfO₂, which should shift nothing, yet its vacuum step lies 0.26 ± 0.05 V from that of the stack with no layer, for an unknown cause. So the zero of these shifts is unsure by about that much, and those from the blank were mostly more negative than the measured ones.", "threshold_shift_of_all_cells_V": {"mean": -0.479, "standard_error": 0.072, "cells": 123, "mean_from_the_stack_with_no_layer": -0.195}, "r2SCAN": {"vacuum_step_hafnia_less_silica_eV": -0.734, "slab_gap_eV": 1.89, "highest_filled_state_shares": {"O": 0.94, "Si": 0.0, "Hf": 0.05, "Te": 0.0, "Mo": 0.01}, "lowest_empty_state_shares": {"O": 0.37, "Si": 0.01, "Hf": 0.03, "Te": 0.0, "Mo": 0.59}, "threshold_shift_V": -0.368, "largest_force_left_eV_per_angstrom": 0.08, "dopants": {"Mo": {"effective_coordination_number": 4.24, "oxygen_bond_angstrom": 1.801, "share_of_its_oxygens_on_Si": 0.15, "share_of_its_oxygens_on_Hf": 0.54}, "Te": {"effective_coordination_number": 3.27, "oxygen_bond_angstrom": 1.931, "share_of_its_oxygens_on_Si": 0.17, "share_of_its_oxygens_on_Hf": 0.33}}, "Si_O_Si_bridges": 44, "oxygens_on_one_Si": 8, "O_O_bonds": 0}, "structure_from_the_learned_potentials": {"cell_angstrom": [10.5, 10.5, 30.0], "elements": "O Si O Si O O Si Si O Si O Si O O O O Si O O O O Si Si O O O Si O O O O O Si O O O O Si O O O O Si O O Si Si Si O O O Si O O Si O O O O O O Si Si O O O O O Si Si Si Si O O O O O Hf O Hf O Hf O O O O Hf O O O Hf O O O Hf Hf O O O O O Hf O O O Hf O O O O O Hf Hf Hf Hf Hf Hf O O Hf O O O O Hf Hf O Hf O O Hf O Hf O O O O Hf Hf Hf O O O O O O O O Te O O O O O O O O Mo Te Mo O Mo O O O O O Mo O Mo O O Mo O", "tags": "110001111000001110101000011001101010100010010100000011001001111111111100121211121111221212211211111221221222122112122122212212122222111122121211111111111111111111111111111111", "positions_angstrom": [[2.142, 10.49, 12.921], [6.663, 2.237, 11.027], [5.775, 4.204, 5.334], [0.482, 7.724, 5.978], [7.397, 4.171, 7.344], [3.014, 3.843, 9.753], [5.502, 10.204, 10.558], [5.509, 4.652, 16.042], [6.247, 3.296, 12.19], [7.151, 4.893, 5.897], [1.87, 5.605, 8.213], [2.647, 4.184, 8.223], [4.549, 8.046, 6.235], [10.038, 4.964, 7.209], [6.825, 2.639, 9.452], [7.559, 5.256, 10.042], [6.524, 6.435, 9.571], [0.224, 9.252, 5.433], [7.569, 7.689, 9.524], [6.677, 8.81, 7.348], [5.509, 1.134, 11.262], [1.114, 0.074, 5.886], [10.056, 5.0, 5.578], [2.691, 8.866, 8.139], [0.391, 0.531, 7.254], [6.515, 8.439, 15.156], [2.687, 3.706, 11.326], [0.072, 7.45, 7.553], [1.223, 1.496, 5.105], [10.116, 5.906, 9.702], [0.047, 1.249, 11.9], [8.544, 4.627, 5.073], [2.885, 9.342, 9.645], [0.797, 4.043, 5.097], [3.86, 4.108, 12.394], [3.434, 2.932, 5.389], [6.857, 10.152, 9.673], [5.918, 7.465, 6.866], [4.088, 4.281, 7.488], [10.306, 6.548, 5.095], [3.82, 7.003, 12.804], [8.363, 1.619, 7.439], [0.286, 5.98, 8.234], [2.342, 2.153, 11.454], [2.669, 10.062, 5.939], [4.975, 3.255, 13.244], [9.507, 0.617, 8.061], [7.537, 9.067, 8.694], [5.611, 6.534, 8.159], [2.092, 7.518, 5.926], [8.942, 9.605, 8.166], [4.738, 3.371, 6.292], [8.07, 1.598, 11.498], [9.838, 1.3, 9.476], [7.131, 2.637, 7.829], [1.788, 3.089, 7.351], [9.547, 3.591, 10.779], [5.706, 2.26, 7.062], [6.842, 6.506, 5.93], [5.63, 3.943, 14.582], [4.25, 10.201, 9.561], [9.509, 1.974, 10.888], [4.456, 7.635, 11.454], [3.162, 8.01, 10.538], [1.78, 5.743, 14.496], [1.595, 4.864, 11.714], [5.415, 6.535, 10.75], [1.733, 10.276, 10.309], [1.58, 0.736, 11.629], [9.072, 5.158, 10.709], [1.808, 2.898, 5.713], [3.081, 8.616, 6.573], [5.555, 8.079, 21.105], [2.007, 9.019, 24.923], [9.112, 2.671, 20.946], [5.508, 9.016, 24.918], [5.566, 5.5, 21.213], [0.011, 6.994, 20.779], [0.959, 7.517, 12.65], [3.758, 2.619, 24.485], [0.462, 2.916, 19.281], [5.537, 9.521, 19.562], [7.334, 0.256, 19.356], [4.226, 1.914, 13.724], [3.76, 4.089, 23.094], [7.26, 4.087, 23.103], [5.59, 4.237, 19.661], [2.016, 6.576, 24.867], [4.062, 6.003, 19.042], [0.257, 4.092, 23.106], [7.257, 2.614, 24.489], [7.24, 5.6, 19.169], [5.413, 0.236, 21.262], [9.007, 6.575, 24.874], [3.657, 7.234, 20.753], [0.284, 1.339, 20.726], [9.075, 6.684, 15.387], [9.231, 4.864, 17.667], [2.371, 5.289, 21.17], [2.011, 3.767, 24.914], [7.262, 1.362, 22.903], [8.386, 6.524, 17.419], [3.766, 6.617, 22.908], [0.25, 1.366, 22.908], [8.852, 8.151, 21.127], [5.51, 5.206, 23.391], [0.255, 9.337, 23.109], [7.261, 6.615, 22.912], [4.529, 7.463, 16.879], [3.756, 9.337, 23.102], [9.006, 3.766, 24.922], [9.004, 4.212, 19.552], [3.798, 1.629, 20.863], [3.759, 7.868, 24.495], [8.845, 9.386, 19.435], [0.257, 7.87, 24.502], [9.008, 5.207, 23.398], [2.088, 0.363, 21.158], [5.509, 1.323, 24.855], [7.258, 7.867, 24.499], [3.757, 1.362, 22.903], [9.109, 0.171, 21.218], [7.26, 9.334, 23.104], [5.509, 6.573, 24.868], [2.791, 0.838, 14.579], [0.256, 2.619, 24.493], [7.247, 3.072, 19.287], [5.509, 10.451, 23.386], [0.26, 6.618, 22.917], [9.006, 9.018, 24.927], [2.006, 10.454, 23.391], [5.505, 3.765, 24.915], [7.191, 6.914, 20.786], [1.552, 10.38, 16.482], [5.46, 10.008, 17.363], [8.865, 5.488, 21.216], [2.006, 1.327, 24.859], [9.006, 10.454, 23.392], [7.332, 1.649, 20.806], [2.011, 5.208, 23.392], [3.791, 8.701, 19.417], [9.004, 1.324, 24.866], [3.983, 5.256, 15.962], [5.564, 2.789, 21.109], [3.636, 3.379, 19.602], [6.669, 1.502, 16.341], [5.349, 3.628, 17.39], [9.546, 4.103, 14.495], [8.369, 5.523, 14.101], [1.911, 2.781, 21.234], [9.856, 0.006, 15.092], [2.161, 4.561, 17.968], [0.396, 5.267, 19.774], [9.2, 9.253, 17.283], [7.107, 8.208, 19.037], [9.626, 7.389, 18.9], [1.755, 7.828, 20.879], [2.05, 6.273, 12.921], [9.817, 2.051, 14.705], [1.842, 4.046, 19.89], [3.838, 1.55, 16.334], [5.102, 8.859, 15.999], [6.734, 5.622, 16.327], [5.35, 8.99, 11.627], [1.193, 2.14, 14.581], [9.89, 1.954, 16.672], [4.746, 1.113, 19.02], [5.276, 1.668, 17.293], [1.906, 7.149, 17.211], [3.105, 6.002, 17.429], [9.1, 5.79, 12.226], [10.384, 0.282, 18.913], [10.353, 0.078, 16.861], [3.886, 9.615, 14.922]]}, "structure_after_r2SCAN": {"cell_angstrom": [10.5, 10.5, 30.0], "elements": "O Si O Si O O Si Si O Si O Si O O O O Si O O O O Si Si O O O Si O O O O O Si O O O O Si O O O O Si O O Si Si Si O O O Si O O Si O O O O O O Si Si O O O O O Si Si Si Si O O O O O Hf O Hf O Hf O O O O Hf O O O Hf O O O Hf Hf O O O O O Hf O O O Hf O O O O O Hf Hf Hf Hf Hf Hf O O Hf O O O O Hf Hf O Hf O O Hf O Hf O O O O Hf Hf Hf O O O O O O O O Te O O O O O O O O Mo Te Mo O Mo O O O O O Mo O Mo O O Mo O", "tags": "110001111000001110101000011001101010100010010100000011001001111111111100121211121111221212211211111221221222122112122122212212122222111122121211111111111111111111111111111111", "positions_angstrom": [[2.203, 10.477, 12.853], [6.702, 2.21, 10.986], [5.775, 4.204, 5.334], [0.482, 7.724, 5.978], [7.397, 4.171, 7.344], [3.007, 3.863, 9.749], [5.511, 10.197, 10.562], [5.723, 4.743, 15.805], [6.292, 3.359, 12.03], [7.151, 4.893, 5.897], [1.87, 5.605, 8.213], [2.647, 4.184, 8.223], [4.549, 8.046, 6.235], [10.038, 4.964, 7.209], [6.854, 2.621, 9.428], [7.568, 5.25, 10.014], [6.529, 6.431, 9.565], [0.224, 9.252, 5.433], [7.572, 7.684, 9.512], [6.677, 8.81, 7.348], [5.546, 1.126, 11.257], [1.114, 0.074, 5.886], [10.056, 5.0, 5.578], [2.691, 8.866, 8.139], [0.391, 0.531, 7.254], [6.745, 8.44, 14.755], [2.702, 3.718, 11.323], [0.072, 7.45, 7.553], [1.223, 1.496, 5.105], [10.129, 5.902, 9.692], [0.085, 1.265, 11.875], [8.544, 4.627, 5.073], [2.889, 9.343, 9.641], [0.797, 4.043, 5.097], [3.906, 4.162, 12.335], [3.434, 2.932, 5.389], [6.856, 10.149, 9.665], [5.918, 7.465, 6.866], [4.088, 4.281, 7.488], [10.306, 6.548, 5.095], [3.848, 7.005, 12.805], [8.363, 1.619, 7.439], [0.286, 5.98, 8.234], [2.381, 2.157, 11.423], [2.669, 10.062, 5.939], [5.063, 3.303, 13.119], [9.507, 0.617, 8.061], [7.537, 9.067, 8.694], [5.611, 6.534, 8.159], [2.092, 7.518, 5.926], [8.942, 9.605, 8.166], [4.738, 3.371, 6.292], [8.097, 1.565, 11.481], [9.858, 1.308, 9.463], [7.131, 2.637, 7.829], [1.788, 3.089, 7.351], [9.535, 3.589, 10.778], [5.706, 2.26, 7.062], [6.842, 6.506, 5.93], [5.833, 3.963, 14.395], [4.253, 10.202, 9.573], [9.527, 1.97, 10.875], [4.467, 7.633, 11.451], [3.175, 8.013, 10.535], [1.847, 5.784, 14.538], [1.591, 4.834, 11.759], [5.425, 6.536, 10.744], [1.727, 10.284, 10.269], [1.613, 0.744, 11.592], [9.077, 5.156, 10.675], [1.808, 2.898, 5.713], [3.081, 8.616, 6.573], [5.882, 8.113, 20.742], [2.311, 9.036, 24.562], [9.401, 2.678, 20.554], [5.811, 9.034, 24.558], [5.852, 5.534, 20.872], [0.326, 6.99, 20.437], [0.996, 7.498, 12.669], [4.062, 2.636, 24.124], [0.799, 2.904, 18.897], [5.859, 9.526, 19.198], [7.651, 0.248, 19.015], [4.331, 1.963, 13.586], [4.064, 4.106, 22.734], [7.564, 4.104, 22.743], [5.855, 4.25, 19.347], [2.32, 6.593, 24.507], [4.369, 6.063, 18.711], [0.561, 4.108, 22.746], [7.561, 2.632, 24.129], [7.526, 5.605, 18.849], [5.724, 0.255, 20.906], [9.311, 6.592, 24.514], [3.964, 7.279, 20.419], [0.585, 1.362, 20.359], [9.262, 6.79, 15.106], [9.487, 4.947, 17.327], [2.675, 5.305, 20.8], [2.315, 3.784, 24.554], [7.566, 1.379, 22.543], [8.645, 6.636, 17.166], [4.07, 6.634, 22.548], [0.554, 1.382, 22.548], [9.163, 8.162, 20.79], [5.814, 5.223, 23.031], [0.559, 9.354, 22.749], [7.564, 6.632, 22.552], [4.778, 7.55, 16.56], [4.06, 9.354, 22.742], [9.31, 3.783, 24.562], [9.265, 4.23, 19.18], [4.077, 1.638, 20.515], [4.063, 7.885, 24.135], [9.173, 9.403, 19.11], [0.561, 7.887, 24.142], [9.312, 5.224, 23.038], [2.388, 0.378, 20.801], [5.813, 1.34, 24.494], [7.562, 7.884, 24.138], [4.06, 1.379, 22.543], [9.424, 0.188, 20.865], [7.564, 9.351, 22.744], [5.813, 6.59, 24.508], [2.918, 0.858, 14.466], [0.56, 2.636, 24.132], [7.499, 3.064, 18.922], [5.812, 10.468, 23.025], [0.564, 6.635, 22.557], [9.31, 9.035, 24.566], [2.31, 10.471, 23.031], [5.809, 3.782, 24.555], [7.501, 6.926, 20.455], [1.799, 10.43, 16.143], [5.822, 10.055, 17.012], [9.147, 5.498, 20.864], [2.31, 1.344, 24.499], [9.31, 10.471, 23.032], [7.611, 1.657, 20.45], [2.315, 5.224, 23.032], [4.094, 8.752, 19.079], [9.308, 1.341, 24.505], [4.211, 5.345, 15.67], [5.846, 2.81, 20.78], [3.925, 3.374, 19.233], [6.9, 1.558, 15.959], [5.604, 3.698, 17.114], [9.843, 4.23, 14.378], [8.505, 5.531, 13.989], [2.202, 2.805, 20.893], [10.061, 0.074, 14.771], [2.424, 4.66, 17.652], [0.644, 5.229, 19.473], [9.444, 9.242, 16.938], [7.445, 8.187, 18.647], [9.971, 7.424, 18.572], [2.062, 7.838, 20.535], [2.088, 6.258, 12.944], [10.002, 2.226, 14.502], [2.13, 4.055, 19.529], [4.079, 1.599, 16.148], [5.388, 8.918, 15.661], [6.96, 5.705, 16.065], [5.362, 8.984, 11.625], [1.364, 2.254, 14.386], [10.034, 1.955, 16.432], [5.083, 1.108, 18.693], [5.573, 1.743, 17.0], [2.166, 7.289, 17.01], [3.353, 6.117, 17.145], [9.162, 5.846, 12.153], [10.672, 0.281, 18.554], [10.561, 0.079, 16.49], [4.151, 9.702, 14.641]]}, "run_times": ["melt and quench of 2 cells with the learned potential PET-MAD, 64 runs (174 atoms): 2,649 to 7,517 s each on 4 vCPUs (AMD EPYC, Intel Xeon).", "r²SCAN relaxation, 128 runs (174 atoms): 119 to 996 s each on 16 vCPUs (AMD EPYC, Intel Xeon).", "HSE06 single point, 4 runs (174 atoms): 611 to 1,104 s each on 16 vCPUs (AMD EPYC, Intel Xeon)."]}